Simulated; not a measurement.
{"formula": "CdRhF6", "space_group": "R-3", "property": "Raman spectrum", "method": {"name": "harmonic modes at Γ, from force constants by displacements in r²SCAN", "program": "The DFT code, with our own scripts for the modes and their symmetries", "known_error": "In our tests on 11 magnets with a gap, ten of them with a U, half of 62 measured Raman lines were met within 1.2%, and nine in ten within 3.8%."}, "notes": ["Only a few kinds of bond are examined in naming a mode's motion, so it may also stretch others.", "Scattering by magnons is left out.", "The remaining notes are on the crystal's structure and ground state.", "r²SCAN can choose the wrong magnetic order, or give one to a crystal that really has none."], "caution": "The crystal's structure or ground state is in some doubt; see the notes after the results.", "structure": {"cell": {"a": 5.123, "c": 14.452}, "sites": [["Cd", "3a", 0, 0, 0], ["Rh", "3b", 0, 0, 0.5], ["F", "18f", 0.0091, 0.3073, 0.4222]], "relaxed_in": "r²SCAN", "starting_structure": "a calculated one from the Materials Project"}, "values": {"lines_allowed_by_symmetry": 6, "strongest_line_cm-1": null, "strongest_line_percent_of_area": null, "strongest_line_efficiency_1e-9_per_cm_per_sr": null, "total_efficiency_1e-9_per_cm_per_sr": null, "lines": [{"frequency_cm-1": 118, "symmetry": "Eg", "kinetic_energy_and_motion": "F 100%; turns RhF₆ groups"}, {"frequency_cm-1": 200, "symmetry": "Ag", "kinetic_energy_and_motion": "F 100%; turns RhF₆ groups"}, {"frequency_cm-1": 247, "symmetry": "Eg", "kinetic_energy_and_motion": "F 100%; bends RhF₆ groups"}, {"frequency_cm-1": 248, "symmetry": "Ag", "kinetic_energy_and_motion": "F 100%; bends RhF₆ groups"}, {"frequency_cm-1": 358, "symmetry": "Eg", "kinetic_energy_and_motion": "F 100%; stretches Rh–F antisymmetrically"}, {"frequency_cm-1": 605, "symmetry": "Ag", "kinetic_energy_and_motion": "F 100%; stretches Rh–F symmetrically"}], "optical_modes_by_where_symmetry_allows_them": {"Raman": "3Ag + 3Eg", "infrared": "4Au + 4Eu"}}, "ground_state": {"method": "r²SCAN", "program": "dft", "energy_above_hull_meV_per_atom": 0, "magnetic_order": "ferromagnetic", "kind_of_order_is_decided_in_this_method": false}, "notes_on_the_results": {"notes": ["The lines' areas aren't calculated. The DFT code gives a magnet's only in a GGA, and in PBEsol without a U this one has no gap, or almost none.", "A separate calculation of its harmonic spectrum, by frozen waves, found no imaginary mode at its own wavevectors.", "The remaining notes are on the crystal's structure and ground state.", "The magnetic order is undecided, since the lowest states are too close to rank with confidence.", "The gap depends on the order: in r²SCAN and on the same k-points, another state, with opposed spins and no net moment, has a gap that is 0.07 eV wider.", "Without a U, the gap in r²SCAN of a compound with moments on an open d shell can be several times too narrow.", "The ground state leaves out spin–orbit coupling, which is strong on Rh, and can change or remove the moments, and with them the order and any gap."]}, "run_times": {"this_property": ["r²SCAN finite-difference Γ-point phonons with their ground state (8 atoms, 432 k-points, spin-polarised): 2.6 min on 16 vCPUs (AMD EPYC).", "PBEsol single point (8 atoms, 98 k-points, spin-polarised): 8 s on 4 vCPUs (Intel Xeon).", "Together these used 42 vCPU-minutes."]}}